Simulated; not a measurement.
{"formula": "Ni2FeGe", "space_group": "P2_1/m", "property": "relaxed structure and formation energy", "method": {"name": "r²SCAN", "program": "dft", "known_error": "On magnetic metals in our tests, it missed measured formation enthalpies by 0.08 eV per atom and volumes by 2% on average. Its competing phases and elements may have used any of our builds. Put on one zero, their energies agreed within 0.13 meV per atom in nine of ten, but about one magnetic run in fifty ended in another state."}, "notes": ["A learned potential took the relaxation's first steps, and DFT finished it. No distortion of lower symmetry was looked for, except any that an order of spins or orbitals brings, so the crystal may be unstable against one.", "The hull is built from a list of measured and predicted phases of these elements, in the same method. Most of those were relaxed by a learned potential and then loosely by DFT, which in a few left the potential's cell as it was.", "In our tests the cohesive energies of 22 transition metals missed by 0.4 eV per atom on average, and a compound carries its elements' errors in proportion.", "The states at the Fermi level are averaged over about 0.1 eV.", "A label such as Ni1 counts that element's sites, in the structure's order.", "r²SCAN puts the magnetic metals Cr, Fe and Co too low in energy beside many of their compounds, so one that has been made can seem unstable, most of all where that element is among its competing phases. In our tests, the formation energies of CoSb, Co₂P, Zr₂Co, HfCo₂, FeGe, FeSi and Cr₃Si lay about 0.1 to 0.2 eV per atom above measured ones, but those of Pt's alloys with Cr or Fe (CrPt₃, FePt, FePt₃ and Fe₃Pt) lay about as far below.", "r²SCAN can give a metal moments that are too large, or that the real one lacks, and can choose the wrong order."], "values": {"formation_energy_eV_per_atom": -0.135, "energy_above_hull_meV_per_atom": 67, "cohesive_energy_eV_per_atom": 4.6, "band_gap_eV": 0.0, "states_at_fermi_level_per_eV_per_atom": 0.61, "unenhanced_sommerfeld_coefficient_mJ_per_K2_per_mol_of_atoms": 1.45, "density_g_per_cm3": 8.86, "volume_Å3_per_atom": 11.52, "magnetic_order": "antiferromagnetic", "kind_of_order_is_decided_in_this_method": true, "net_moment_μB_per_formula_unit": 0.0, "dimensions_of_bonding": 3, "is_polar": false, "nearest_neighbours_Å": {"Ni–Ge": 2.47, "Fe–Fe": 2.48}, "neighbours": {"Ni1": "4 Ge (1 at 2.47, 2 at 2.52 and 1 at 2.59 Å), 4 Fe (1 at 2.51, 2 at 2.52 and 1 at 2.54 Å) and 4 Ni (1 at 2.55, 2 at 2.56 and 1 at 2.62 Å) [anticuboctahedron]", "Ni2": "4 Ge (2 at 2.47 and 2 at 2.49 Å), 2 Fe at 2.52 and 2.55 Å and 6 Ni at 2.53 to 2.62 Å [anticuboctahedron]", "Fe": "2 Fe at 2.48 Å, 6 Ni at 2.51 to 2.55 Å and 4 Ge (1 at 2.55, 2 at 2.60 and 1 at 2.66 Å) [anticuboctahedron]", "Ge": "8 Ni at 2.47 to 2.59 Å and 4 Fe (1 at 2.55, 2 at 2.60 and 1 at 2.66 Å) [anticuboctahedron]"}, "shortest_distances_of_other_pairs_Å": {"Ge–Ge": 3.41}, "lowest_mixture_of_other_formulas": [{"formula": "Ni5Ge3", "space_group": "C2/c", "share_of_atoms": 0.562, "formation_energy_eV_per_atom": -0.27, "structure_is_from": "the Materials Project"}, {"formula": "Fe8Ni", "space_group": "I4/mmm", "share_of_atoms": 0.281, "formation_energy_eV_per_atom": -0.044, "structure_is_from": "Alexandria"}, {"formula": "Ni3Ge", "space_group": "Pm-3m", "share_of_atoms": 0.156, "formation_energy_eV_per_atom": -0.244, "structure_is_from": "the Materials Project"}], "energy_above_that_mixture_meV_per_atom": 67}, "measured": ["Measured on Ni2FeGe (alloy, Pm-3m): formation enthalpy -103.2 kJ/mol (high-temperature direct reaction calorimetry)."], "structure": {"cell": {"a": 4.429, "b": 4.111, "c": 5.063, "beta": 90.5}, "sites": [["Ni", "2e", 0.1561, 0.25, 0.2376], ["Ni", "2e", 0.6669, 0.25, 0.5009], ["Fe", "2e", 0.6565, 0.25, 0.9982], ["Ge", "2e", 0.1684, 0.25, 0.7257]], "relaxed_in": "r²SCAN", "before_relaxation": {"source": "a calculated one from the Alexandria database", "space_group": "P2_1/m", "cell": {"a": 4.822, "b": 3.957, "c": 5.059, "beta": 99.93}, "sites": [["Ni", "2e", 0.1455, 0.25, 0.25], ["Ni", "2e", 0.6625, 0.25, 0.4358], ["Fe", "2e", 0.6271, 0.25, 0.9323], ["Ge", "2e", 0.1325, 0.25, 0.7495]]}}, "notes_on_the_results": {"notes": ["The formation energy is relative to ferromagnetic fcc Ni, ferromagnetic bcc Fe and diamond Ge.", "Another structure of this formula, one built by analogy with a form of Co₂FeGe, in space group Fm-3m, lies 6 meV per atom below the crystal. That structure has a formation energy of −0.141 eV per atom and 11.7 Å³ per atom, and is listed with 4 atoms in its primitive cell. On its own mesh of k-points, that structure's gap is zero in r²SCAN."]}, "run_times": {"relaxation_and_ground_state": ["The learned potential PET-OMat, first guess at the structure, which DFT may not use (8 atoms): 10 s on 4 vCPUs (Intel Xeon).", "r²SCAN single point, 12 runs (8 atoms): from 16 s (90 k-points, spin-polarised) to 42 s (336 k-points, spin-polarised, light settings) on 4 vCPUs (Intel Xeon), summing to 6.0 min.", "r²SCAN single point, 16 runs (spin-polarised): from 5 s (16 atoms, 168 k-points, light settings) to 54 s (8 atoms, 896 k-points) on 16 vCPUs, summing to 3.9 min.", "r²SCAN relaxation, 4 runs (spin-polarised): from 9 s (8 atoms, 420 k-points, 5 steps) to 92 s (16 atoms, 480 k-points, 7 steps) on 16 vCPUs, summing to 2.8 min.", "r²SCAN single point with band energies (16 atoms, 480 k-points, bands at 358 k-points, spin-polarised): 38 s on 16 vCPUs (AMD EPYC).", "Together these used 2.4 vCPU-hours."]}}